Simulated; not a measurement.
{"formula": "ScMn5Ga7", "space_group": "Imm2", "property": "magnetic ground state among collinear orders", "method": {"name": "r²SCAN", "program": "dft", "known_error": "On metals of V to Ni other than oxides and halides in our tests, it told rightly whether a magnet has a net moment or is an antiferromagnet in 82 of 96, made strong magnets' net moments 14% too large on average, and gave moments to 13 of 22 that have no magnetic order. Its competing phases and elements may have used any of our builds. Put on one zero, their energies agreed within 0.13 meV per atom in nine of ten, but about one magnetic run in fifty ended in another state."}, "notes": ["The moments are spins alone, and a site's is that within a sphere whose radius is about 0.4 of its atom's shortest bond.", "A label such as Mn1 counts that element's sites, in the structure's order.", "Plain r²SCAN's moments in the antiferromagnetic metals that we tested were about right where the measured ones are large, but 1 to 2 μB too high where those are about 2 μB or less. Plain r²SCAN also gives moments, small or large, to many metals that have no magnetic order.", "r²SCAN's large moments on Mn made several metals' volumes over 5% too large in our tests."], "caution": "Some of these results are doubtful; see the notes after them.", "structure": {"cell": {"a": 5.235, "b": 8.804, "c": 8.654}, "sites": [["Sc", "2a", 0, 0, 0], ["Mn", "2b", 0, 0.5, 0.2503], ["Mn", "8e", 0.2471, 0.2512, 0.7433], ["Ga", "2a", 0, 0, 0.3348], ["Ga", "2a", 0, 0, 0.6539], ["Ga", "2b", 0, 0.5, 0.7314], ["Ga", "4d", 0, 0.3049, 0.4878], ["Ga", "4d", 0, 0.3307, -0.0013]], "relaxed_in": "r²SCAN", "starting_structure": "a calculated one from the Alexandria database"}, "values": {"magnetic_order": "antiferromagnetic", "kind_of_order_is_decided_in_this_method": false, "net_moment_μB_per_formula_unit": 0.0, "site_moments_μB": {"Mn1": [3.52, -3.52], "Mn2": [3.16, -3.16, 3.04, -3.04]}, "list_of_orders": [{"order": "spins opposed in half of the Mn1–Mn2 pairs at 2.56 Å, none of the Mn2–Mn2 pairs at 2.57 Å, none at 2.62 Å, all at 4.30 Å and all at 4.34 Å", "energy_meV_per_magnetic_atom": -60}, {"order": "spins opposed in all of the Mn1–Mn2 pairs at 2.56 Å, none of the Mn2–Mn2 pairs at 2.57 Å, none at 2.62 Å, all at 4.30 Å and half at 4.34 Å", "energy_meV_per_magnetic_atom": -53}, {"order": "the ground state's order (spins opposed in all of the Mn1–Mn2 pairs at 2.56 Å, all of the Mn2–Mn2 pairs at 2.57 Å, none at 2.62 Å, all at 4.30 Å and half at 4.34 Å)", "energy_meV_per_magnetic_atom": -49}, {"order": "parallel spins", "energy_meV_per_magnetic_atom": 0}]}, "ground_state": {"method": "r²SCAN", "program": "dft", "energy_above_hull_meV_per_atom": 78}, "notes_on_the_results": {"notes": ["By their coarse meshes of k-points, the list's energies can be several meV off.", "The magnetic order is undecided, since the lowest states are too close to rank with confidence. One of them has a net moment of 2.1 μB per formula unit, and the values are for another. Spins are opposed in all of the Mn1–Mn2 pairs at 2.58 Å and in all of the Mn2–Mn2 pairs at 2.59 Å.", "This is the lowest state found from 27 collinear starts. The list's distances and energies, per Mn, are from rougher runs with fewer k-points, on one structure from earlier in the search, far from the final one. With the two compared states relaxed and with the full k-points, this state lies 55 meV per Mn below parallel spins. The order that is lowest in the list ends 3.1 meV per Mn above this one. The list leaves out further states, from −46 up.", "By our own fit to the orders' energies, the couplings compete. So a non-collinear order, which this search leaves out, may be lower.", "In its magnetic order, a distortion strains the crystal by up to 0.5% and shifts atoms by up to 0.07 Å, which is averaged out in the structure that is given."]}}